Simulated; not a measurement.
{"material": "amorphous Fe₆₂B₂₆Nb₁₂", "nominal_atomic_percent": {"B": 26.0, "Fe": 62.0, "Nb": 12.0}, "how_its_cells_were_made": "The learned potential PET-OMat-S 1.0 cooled 4 melts of about 100 atoms (starting temperature 2700 to 3200 K) at 75 to 89 K/ps, with its pressure corrected to DFT's, to 45% of their starting temperature, and then to 300 K in a few ps. VASP, in r²SCAN at one k-point, with collinear spin from a ferromagnetic start, then relaxed each glass's atoms and volume at 0 K. So fast a quench leaves more disorder than a real glass has, and the composition may really crystallise or unmix.", "cell": "Number 1 of 4. One cell's values scatter about the glass's.", "atoms_in_the_cell": {"B": 26, "Fe": 62, "Nb": 12}, "structure": {"method": "A learned potential's quench, relaxed in r²SCAN by VASP.", "cubic_cell_side_angstrom": 10.284, "positions_angstrom": {"B": [[8.18, 6.34, 4.66], [0.4, 9.37, 1.29], [5.58, 0.66, 4.94], [8.21, 2.52, 4.65], [7.0, 7.69, 9.55], [0.34, 7.6, 6.25], [3.2, 0.64, 7.84], [9.82, 1.35, 9.69], [8.1, 10.19, 6.51], [4.52, 4.41, 2.94], [4.85, 7.61, 2.23], [7.97, 7.5, 3.28], [1.69, 9.89, 5.2], [7.44, 0.18, 8.13], [0.45, 8.01, 0.14], [4.02, 8.5, 3.57], [2.71, 9.72, 3.67], [1.56, 6.34, 3.11], [6.11, 0.77, 3.14], [4.91, 5.91, 7.1], [5.76, 1.12, 10.25], [3.96, 2.94, 3.76], [10.02, 4.79, 7.97], [3.43, 3.33, 10.19], [0.67, 4.93, 2.97], [6.43, 4.37, 2.8]], "Fe": [[0.55, 3.12, 2.11], [1.52, 1.08, 6.78], [1.27, 3.51, 6.36], [10.23, 2.66, 8.2], [6.08, 2.57, 4.22], [0.65, 9.5, 3.35], [6.9, 7.73, 1.37], [7.62, 0.53, 4.62], [3.75, 9.87, 5.72], [5.5, 3.22, 9.46], [9.8, 1.03, 1.34], [6.84, 5.92, 6.36], [6.27, 5.77, 9.12], [4.89, 7.36, 5.45], [6.03, 9.76, 6.57], [4.66, 7.4, 10.28], [2.95, 2.72, 1.96], [7.99, 8.4, 7.75], [3.83, 5.19, 8.98], [3.11, 5.05, 6.46], [9.95, 9.46, 5.66], [7.47, 4.42, 4.62], [9.56, 0.33, 7.92], [7.24, 4.3, 0.56], [9.07, 6.37, 6.74], [9.61, 1.26, 3.58], [3.68, 1.26, 9.96], [5.44, 3.95, 7.3], [1.97, 0.59, 1.79], [9.02, 3.94, 6.34], [6.06, 9.0, 3.59], [1.85, 9.06, 7.18], [2.86, 2.78, 8.22], [6.27, 6.42, 3.64], [0.52, 5.56, 5.15], [3.85, 9.24, 8.86], [9.99, 3.54, 4.24], [8.0, 2.7, 2.44], [1.44, 2.44, 0.01], [3.46, 7.32, 7.47], [6.15, 9.54, 9.47], [5.02, 4.68, 5.01], [7.16, 0.43, 1.42], [5.26, 1.14, 8.19], [9.87, 7.48, 4.2], [8.53, 9.44, 2.92], [9.6, 7.67, 1.85], [9.67, 1.64, 5.93], [0.59, 5.91, 1.02], [3.8, 6.31, 3.43], [7.58, 8.28, 5.33], [1.43, 4.59, 9.25], [2.11, 7.12, 9.5], [5.48, 5.65, 1.43], [7.95, 4.14, 8.45], [2.44, 4.38, 4.1], [1.25, 6.23, 7.46], [4.16, 0.94, 3.56], [9.48, 3.55, 0.15], [5.75, 7.72, 7.79], [7.7, 1.78, 9.67], [10.28, 8.16, 8.27]], "Nb": [[5.37, 2.59, 1.67], [1.41, 10.1, 9.58], [2.26, 7.65, 4.94], [8.74, 9.35, 10.15], [4.03, 2.26, 6.0], [2.35, 8.07, 1.79], [2.85, 5.12, 1.3], [7.19, 2.11, 6.77], [8.66, 5.34, 2.45], [1.81, 1.71, 4.26], [8.98, 6.33, 9.69], [4.64, 9.86, 1.47]]}}, "density": {"method": "The volume that VASP's r²SCAN gave after the learned potential's quench.", "known_error": "Against 31 measured amorphous metals it was 3% high on average, and its root-mean-square error in a change was 9%.", "g_per_cm3": 7.42}}